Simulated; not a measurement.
{"formula": "NbPd4Pt4", "space_group": "I4/mmm", "property": "Bader charges", "method": {"name": "r²SCAN, with Bader's analysis of the density", "program": "our DFT code", "known_error": "In our tests on over 100 crystals, our DFT code's and VASP's mean charges of an element differed by 0.01 e in the median, and by about 0.3 e at most, in perchlorates, where our DFT code's match a calculation with all the electrons."}, "notes": ["A Bader charge is not an oxidation state: in a salt it's usually smaller, and in an alloy it also counts how the atoms share the space.", "Our own script averages the atoms' charges, and gives any maximum of the density on a bond between two like atoms of a non-metal or metalloid to those atoms.", "Electrons between the atoms, as in an electride, count as an atom's unless the density has a maximum there.", "The values leave out spin–orbit coupling."], "structure": {"cell": {"a": 8.329, "c": 3.961}, "sites": [["Nb", "2a", 0, 0, 0], ["Pd", "8i", 0.3304, 0, 0], ["Pt", "8h", 0.3365, 0.3365, 0]], "relaxed_in": "r²SCAN", "starting_structure": "a calculated one from the Alexandria database"}, "values": {"mean_charges_e": {"Nb": 1.74, "Pd": -0.04, "Pt": -0.39}, "mean_basin_volumes_Å3": {"Nb": 11.5, "Pd": 14.7, "Pt": 16.7}}, "ground_state": {"method": "r²SCAN", "program": "our DFT code", "energy_above_hull_meV_per_atom": 0, "magnetic_order": "none"}, "run_times": {"this_property": ["Our DFT code, r²SCAN single point with Bader charges (9 atoms, 648 k-points): 26 s on 4 vCPUs (AMD EPYC)."]}}